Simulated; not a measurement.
{"formula": "ScInTeSe", "space_group": "R3m", "property": "band gap", "method": {"name": "HSE06, without phonons or spin–orbit coupling, but for the values that name the coupling", "program": "dft", "known_error": "In our tests on 27 semiconductors to which it gave under 1 eV, HSE06 missed the measured gap by 0.2 eV on average."}, "notes": ["HSE06's band edges were sought on its k-mesh, at points where the ground state's bands lie at or near their edges, and where its own levels pointed to a narrower gap. So a place that symmetry doesn't fix is usually taken from those bands, and is only rough.", "The change that spin–orbit coupling makes to the gap is from HSE06 made self-consistent with it.", "The gap with the coupling is the one to compare with measurement.", "In our tests on 16 gaps under 4 eV, HSE06 with the coupling was 0.2 eV narrower than measured on average, and it can be 1 eV narrower in an ionic crystal.", "Coordinates of k are in the reciprocal axes of the conventional cell."], "structure": {"cell": {"a": 4.019, "c": 23.873}, "sites": [["Sc", "3a", 0, 0, 0], ["In", "3a", 0, 0, 0.1735], ["Te", "3a", 0, 0, 0.4093], ["Se", "3a", 0, 0, 0.6083]], "relaxed_in": "r²SCAN+rVV10", "starting_structure": "a calculated one from the Alexandria database"}, "values": {"band_gap_eV": 0.28, "gap_type": "indirect", "valence_top_at": "zone-boundary point k = (0, 0, 1.5)", "conduction_bottom_at": "near k = (0.31, 0.31, 1.5)", "least_direct_gap_eV": 1.41, "least_direct_gap_at": "zone-boundary point k = (0, 0, 1.5)", "band_gap_with_spin_orbit_eV": 0.13, "least_direct_gap_with_spin_orbit_eV": 1.31}, "ground_state": {"method": "r²SCAN+rVV10", "program": "dft", "energy_above_hull_meV_per_atom": 78, "band_gap_eV": 0.06, "band_gap_with_spin_orbit_eV": 0.0, "magnetic_order": "none"}, "notes_on_the_results": {"notes": ["The remaining notes are on the crystal's structure and ground state.", "Spin–orbit coupling takes the ground state's density of states at the Fermi level from 0.00 to 0.03 per eV per atom."]}, "run_times": {"this_property": ["HSE06 single point with band energies, 2 runs (4 atoms): 7 s (32 k-points, bands at 1 k-point) and 28 s (196 k-points, bands at 3 k-points) on 16 vCPUs (AMD EPYC).", "HSE06+SOC single point with band energies (4 atoms, 32 k-points, bands at 1 k-point): 35 s on 16 vCPUs (AMD EPYC).", "Together these used 19 vCPU-minutes."]}}